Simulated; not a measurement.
{"formula": "SrAu10Ge2", "space_group": "Fmmm", "property": "Mössbauer parameters", "of": {"nucleus": "197Au"}, "method": {"name": "r²SCAN", "program": "dft", "known_error": "Those of linear gold(I) were 11 to 38% too small, and those of square-planar gold(III) up to 1.9 mm/s off, most of all where the measured one is near zero."}, "notes": ["Spin–orbit coupling is left out, which can move the gradients at and beside Au. In our tests it moved some heavy elements' by next to nothing, and Bi's in Bi₂Se₃ by over half."], "structure": {"cell": {"a": 5.863, "b": 12.531, "c": 13.782}, "sites": [["Sr", "4a", 0, 0, 0], ["Au", "8e", 0.25, 0.25, 0], ["Au", "16m", 0, 0.1101, 0.3873], ["Au", "16m", 0, 0.1684, 0.1714], ["Ge", "8d", 0.25, 0, 0.25]], "relaxed_in": "r²SCAN", "starting_structure": "a calculated one from the Alexandria database"}, "values": {"sites": {"Au1": {"isomer_shift_mm_per_s": null, "quadrupole_splitting_mm_per_s": 2.27, "Vzz_1e21_V_per_m2": 20.3, "asymmetry": 0.58, "Vzz_axis": "at 74° to its shortest bond (to Au)"}, "Au2": {"isomer_shift_mm_per_s": null, "quadrupole_splitting_mm_per_s": -1.72, "Vzz_1e21_V_per_m2": -16.2, "asymmetry": 0.07, "Vzz_axis": "at 26° to its shortest bond (to Au)"}, "Au3": {"isomer_shift_mm_per_s": null, "quadrupole_splitting_mm_per_s": -1.4, "Vzz_1e21_V_per_m2": -12.2, "asymmetry": 0.72, "Vzz_axis": "at 34° to its shortest bond (to Ge)"}}}, "ground_state": {"method": "r²SCAN", "program": "dft", "energy_above_hull_meV_per_atom": 91, "magnetic_order": "none"}, "notes_on_the_results": {"notes": ["The parameters are for atoms at rest. Velocities are for the γ ray of 77.3 keV. The splitting has the sign of eQVzz, for the ground level's tabulated quadrupole moment Q of +547 mb (Stone, IAEA, INDC(NDS)-0833, 2021). A site's number counts its element's sites in the structure's order.", "At Au1 the isomer shift comes out as +0.26 mm/s.", "At Au2 the isomer shift comes out as +0.95 mm/s.", "At Au3 the isomer shift comes out as +1.47 mm/s.", "By Löwdin's projections in the DFT code, Au1's d orbitals hold 9.74 electrons, and dxy + dx²−y² − (dxz + dyz)/2 − dz² is −0.02, with z along the axis of Vzz; Au2's d orbitals hold 9.71 electrons, and dxy + dx²−y² − (dxz + dyz)/2 − dz² is +0.05, with z along the axis of Vzz; Au3's d orbitals hold 9.74 electrons, and dxy + dx²−y² − (dxz + dyz)/2 − dz² is +0.05, with z along the axis of Vzz. These counts move charge from anions to cations, so they compare only between sites with like neighbours, and to about 0.03 electron. A positive imbalance makes Vzz more positive, but uneven p orbitals, which aren't counted, often outweigh it.", "The isomer shift is against a source in Pt, from the density at the nucleus by a straight line that is fitted to the measured shifts of 12 sites. It misses those by nearly a fifth of their range, so the shift isn't given as a value."]}, "run_times": {"this_property": ["r²SCAN single point with electric field gradients (13 atoms, 864 k-points): 1.8 min on 4 vCPUs (Intel Xeon).", "r²SCAN single point with electric field gradients on a coarser k-mesh as a check (13 atoms, 384 k-points): 90 s on 4 vCPUs (Intel Xeon).", "r²SCAN single point (13 atoms, 384 k-points): 18 s on 16 vCPUs (AMD EPYC).", "Together these used 18 vCPU-minutes."]}}